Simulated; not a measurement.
{"formula": "Sr2Pd6InSi", "space_group": "C2/m", "property": "optical response and colour of a metal", "method": {"name": "r²SCAN", "program": "dft", "known_error": "In our tests on 21 metals, its reflectance near 633 nm missed the measured one by 4 percentage points in the median, but by 19 to 28 in copper, TiN and AuAl₂, and in an earlier test by 38 in VN."}, "notes": ["The spectrum is that of independent particles, without local fields or spin–orbit coupling. The free electrons' damping isn't calculated, but taken as 0.1 eV. The transitions between bands are smeared by 0.1 eV, and their lifetimes, which would smooth peaks and dips, are left out.", "A reflectance is a flat surface's at normal incidence, and the colour is that of its mirror reflection in daylight. They and ε are means over polarisations. The film is free-standing and has that mean ε, and the sunlight is AM1.5G. The sphere is far smaller than the wavelength, and a value for a range is a mean over photon energy. The dip is the lowest clear local minimum from 390 to 750 nm, and its place is only rough.", "The lowest plasmon is taken as the first energy at which ε₁ rises through zero with an ε₂ under 2, or under 5 if that zero is sharp."], "structure": {"cell": {"a": 11.717, "b": 5.694, "c": 8.242, "beta": 128.44}, "sites": [["Sr", "4i", 0.2562, 0, 0.7927], ["Pd", "4i", 0.2537, 0, 0.385], ["Pd", "8j", 0.0199, 0.2456, 0.2937], ["In", "2a", 0, 0, 0], ["Si", "2d", 0, 0.5, 0.5]], "relaxed_in": "r²SCAN", "starting_structure": "a calculated one from the Alexandria database"}, "values": {"unscreened_plasma_energy_of_free_electrons_eV": 3.37, "least_unscreened_plasma_energy_over_polarisations_eV": 2.95, "polarisation_of_plasmon_and_onset": "in the direction in which the crystal conducts best", "lowest_plasmon_eV": null, "interband_onset_eV": null, "reflectance_percent": {"450 nm": 54, "550 nm": 51, "633 nm": 49, "650 nm": 49}, "permittivity_at_633_nm": {"ε1": 1.3, "ε2": 16}, "dip_in_reflectance": {"wavelength_nm": 740, "reflectance_percent": 48}, "interband_ε2": {"0.5 eV": 51, "0.75 eV": 35, "1 eV": 22, "1.25 eV": 18, "1.5 eV": 15, "2 eV": 16, "3 eV": 10, "5 eV": 3.9}, "colour_CIELAB": {"L*": 77, "a*": -1, "b*": -3, "C*": 3}, "sunlight_absorbed_by_an_opaque_piece_percent": 45, "daylight_through_a_10_nm_film_percent": 27, "width_of_hyperbolic_range_eV": 0.0, "absorption_of_a_small_sphere_in_water_um2_per_um3": {"400 to 700 nm": 19, "700 to 1350 nm": 7.9}, "mean_interband_ε2_from_800_to_2500_nm": 26}, "ground_state": {"method": "r²SCAN", "program": "dft", "energy_above_hull_meV_per_atom": 84, "magnetic_order": "none"}, "notes_on_the_results": {"notes": ["The free electrons' plasma energy is 3.37 eV (3.8 at 24° from a, 3.3 along b and 2.9 at 63° from c). The plasmon is given for light polarised in the direction in which the crystal conducts best. That polarisation's ε₁ first rises through zero at 1.54 eV, but with an ε₂ of 14 that is too damped to count as a plasmon. That polarisation has no plasmon up to 24 eV.", "For light polarised in the direction in which the crystal conducts best, the ε₂ of the transitions between bands is already over 1 at 0.3 eV, the lowest energy that is looked at, so no onset is given.", "At 633 nm, by axis, ε is −0.17 + 16i at 13° from a, 0.68 + 16i along b and 3.3 + 17i at 52° from c. Depending on the polarisation, the reflectance runs from 47 to 51%, a contrast of 4 points.", "The absorption of a small sphere of it in water has no strong, clear peak between 0.5 and 5 eV, but rises to 85 μm² per μm³ by 5 eV. The sphere's plasmon needs ε₁ near −3.5 and a small ε₂.", "From 5.48 eV to 7.45 eV, ε₁ is negative for one polarisation and positive for another, and that is the widest of several such stretches. But to count as hyperbolic it has to be larger in size than ε₂ in both, and no such range is 0.05 eV wide. Within that stretch it comes nearest at 6.00 eV, where ε is −0.57 + 3.4i along c and 0.45 + 2.6i along b."]}, "run_times": {"this_property": ["r²SCAN single point with independent-particle optics (10 atoms, 288 k-points, 144-point k-mesh for the optics, 176 bands, k·p interpolation between the k-points): 67 s on 16 vCPUs (AMD EPYC)."]}}